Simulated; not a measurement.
{"formula": "TiCuSi", "space_group": "Pnma", "property": "plasma frequency and Fermi velocity", "method": {"name": "r²SCAN", "program": "The DFT code and BoltzTraP2 26.3.1", "known_error": "In our tests on 28 metals, its plasma frequencies missed the measured ones by 13% in the median and were mostly too high, most of all in the magnets Fe and FeSn, at 1.7 and 2.6 times the measured."}, "notes": ["BoltzTraP2 interpolated the bands from 1400 irreducible k-points. The sums over the Fermi surface are at 300 K, without spin–orbit coupling. The plasma frequency is Drude's, unscreened. All electrons are taken to have one mean free path λ, which isn't calculated. Correlations that make electrons heavier are left out."], "values": {"plasma_frequency_eV": 2.66, "rms_fermi_velocity_1e5_m_per_s": 2.55, "resistivity_times_mean_free_path_1e-16_ohm_m2": 18.7, "lowest_plasma_frequency_eV": 2.29, "highest_plasma_frequency_eV": 3.2, "resistivity_times_mean_free_path_along_best_axis_1e-16_ohm_m2": 13.2, "resistivity_times_mean_free_path_along_worst_axis_1e-16_ohm_m2": 23.8}, "structure": {"cell": {"a": 6.17, "b": 3.732, "c": 7.082}, "sites": [["Ti", "4c", 0.0174, 0.25, 0.1842], ["Cu", "4c", 0.1559, 0.25, 0.5688], ["Si", "4c", 0.2689, 0.25, 0.885]], "relaxed_in": "r²SCAN", "starting_structure": "a calculated one from the Materials Project"}, "ground_state": {"method": "r²SCAN", "program": "dft", "energy_above_hull_meV_per_atom": 0, "magnetic_order": "none"}, "notes_on_the_results": {"notes": ["The plasma frequency is 3.20 eV along a, 2.39 along c and 2.29 along b, with a root mean square of 2.66.", "The resistivity times λ is 13.2 × 10⁻¹⁶ Ω m² along a, 23.5 along c and 23.8 along b, with a harmonic mean of 18.7."]}, "run_times": {"this_property": ["r²SCAN single point with band energies, 8 runs (12 atoms, 280 k-points): from 8 s (bands at 90 k-points) to 24 s (bands at 320 k-points) on 16 vCPUs (AMD EPYC), summing to 2.0 min.", "BoltzTraP2, band interpolation and Boltzmann transport, 4 runs (12 atoms): from 3 s (4 bands, 90 irreducible k-points) to 11 s (7 bands, 1,400 irreducible k-points) on 4 vCPUs (AMD EPYC), summing to 21 s.", "Together these used 34 vCPU-minutes."]}}